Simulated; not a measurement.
{"formula": "VMnGa", "space_group": "P6_3/mmc", "property": "relaxed structure and formation energy", "method": {"name": "r²SCAN", "program": "dft", "known_error": "On magnetic metals in our tests, it missed measured formation enthalpies by 0.08 eV per atom and volumes by 2% on average. Its competing phases and elements may have used any of our builds. Put on one zero, their energies agreed within 0.13 meV per atom in nine of ten, but about one magnetic run in fifty ended in another state."}, "notes": ["A learned potential took the relaxation's first steps, and DFT finished it. No distortion of lower symmetry was looked for, except any that an order of spins or orbitals brings, so the crystal may be unstable against one.", "The hull is built from a list of measured and predicted phases of these elements, in the same method. Most of those were relaxed by a learned potential and then loosely by DFT, which in a few left the potential's cell as it was.", "In our tests the cohesive energies of 22 transition metals missed by 0.4 eV per atom on average, and a compound carries its elements' errors in proportion.", "The states at the Fermi level are averaged over about 0.1 eV.", "The formation energy is relative to bcc V, antiferromagnetic δ-Mn (lower in r²SCAN than its usual form) and α-Ga.", "Our list of phases has no other structure of this formula, so none was compared.", "r²SCAN can give a metal moments that are too large, or that the real one lacks, and can choose the wrong order.", "r²SCAN's large moments on V or Mn made several metals' volumes over 5% too large in our tests."], "structure": {"cell": {"a": 4.301, "c": 5.33}, "sites": [["V", "2a", 0, 0, 0], ["Mn", "2c", "1/3", "2/3", 0.25], ["Ga", "2d", "1/3", "2/3", 0.75]], "relaxed_in": "r²SCAN", "before_relaxation": {"source": "a guess, made by putting other elements into a known structure and scaling its cell", "space_group": "P6_3/mmc", "cell": {"a": 4.238, "c": 5.176}, "sites": [["V", "2a", 0, 0, 0], ["Mn", "2c", "1/3", "2/3", 0.25], ["Ga", "2d", "1/3", "2/3", 0.75]]}}, "values": {"formation_energy_eV_per_atom": -0.29, "energy_above_hull_meV_per_atom": 18, "cohesive_energy_eV_per_atom": 3.87, "band_gap_eV": 0.0, "states_at_fermi_level_per_eV_per_atom": 0.57, "unenhanced_sommerfeld_coefficient_mJ_per_K2_per_mol_of_atoms": 1.34, "density_g_per_cm3": 6.83, "volume_Å3_per_atom": 14.23, "magnetic_order": "ferrimagnetic", "kind_of_order_is_decided_in_this_method": true, "net_moment_μB_per_formula_unit": 1.65, "dimensions_of_bonding": 3, "is_polar": false, "nearest_neighbours_Å": {"Mn–Ga": 2.48, "V–V": 2.67}, "neighbours": {"V": "2 V at 2.67 Å, 6 Mn at 2.82 Å and 6 Ga at 2.82 Å", "Mn": "5 Ga (3 at 2.48 and 2 at 2.67 Å) and 6 V at 2.82 Å", "Ga": "5 Mn (3 at 2.48 and 2 at 2.67 Å) and 6 V at 2.82 Å"}, "shortest_distances_of_other_pairs_Å": {"Mn–Mn": 3.64, "Ga–Ga": 3.64}, "lowest_mixture_of_other_formulas": [{"formula": "Mn2VGa", "space_group": "Fm-3m", "share_of_atoms": 0.667, "formation_energy_eV_per_atom": -0.311, "structure_is_from": "the Materials Project"}, {"formula": "VGa", "space_group": "P4/mmm", "share_of_atoms": 0.333, "formation_energy_eV_per_atom": -0.301, "structure_is_by_analogy": true}], "energy_above_that_mixture_meV_per_atom": 18}, "run_times": {"relaxation_and_ground_state": ["The learned potential PET-OMat, first guess at the structure, which DFT may not use (6 atoms): 6 s on 4 vCPUs (AMD EPYC).", "r²SCAN single point (6 atoms, 135 k-points, spin-polarised): 23 s on 4 vCPUs (Intel Xeon).", "r²SCAN relaxation, 4 runs (spin-polarised): from 9 s (6 atoms, 648 k-points, 6 steps) to 17 s (6 atoms, 567 k-points, 7 steps) on 16 vCPUs, summing to 52 s.", "r²SCAN single point, 10 runs (spin-polarised): from 7 s (6 atoms, 648 k-points, light settings) to 54 s (6 atoms, 1,440 k-points) on 4 vCPUs (Intel Xeon), summing to 3.8 min.", "r²SCAN single point, 3 runs (12 atoms, 400 k-points, spin-polarised, light settings): 7 to 18 s each on 16 vCPUs, summing to 41 s.", "r²SCAN single point with band energies (6 atoms, 1,440 k-points, bands at 209 k-points, spin-polarised): 14 s on 16 vCPUs (Intel Xeon).", "Together these used 46 vCPU-minutes."]}}